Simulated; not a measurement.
{"formula": "AgVO3", "space_group": "Cm", "property": "point defect", "of": {"defect": "Mo on V's site", "site": ["V", "2a", 0.4205, 0, 0.6383]}, "method": {"name": "HSE06 supercell at one k-point, with the atoms held where r²SCAN left them after a search in PBEsol, and corrected for its size", "program": "VASP 6.6.1, with our DFT code for the band gap and the permittivities, and pydefect 0.10.1 for the correction", "known_error": "Twenty donors' levels were 0.13 eV from measured ones on average, but the eight deeper than 0.1 eV were 0.3 off and the worst 1.2."}, "notes": ["Only the nearest neighbours are listed, so longer bonds may be left out.", "In such a compound of V, HSE06's gap may be too wide as well as too narrow, and the levels' depths err with it.", "The remaining notes are on the crystal's structure and ground state.", "r²SCAN puts Cu's and Ag's filled d levels too high, so such a compound's gap is typically 0.8 to 1.5 eV too narrow, and can close."], "caution": "Some of these results are doubtful; see the notes after them.", "structure": {"cell": {"a": 18.106, "b": 3.553, "c": 8.012, "beta": 104.64}, "sites": [["Ag", "2a", 0, 0, 0], ["Ag", "2a", 0.0988, 0, 0.7311], ["Ag", "2a", 0.2973, 0, 0.9079], ["Ag", "2a", 0.5508, 0, 0.3697], ["V", "2a", 0.2294, 0, 0.4303], ["V", "2a", 0.4205, 0, 0.6383], ["V", "2a", 0.6772, 0, 0.0944], ["V", "2a", 0.8719, 0, 0.3021], ["O", "2a", 0.1428, 0, 0.4645], ["O", "2a", 0.2005, 0, 0.1529], ["O", "2a", 0.2894, 0, 0.6247], ["O", "2a", 0.3601, 0, 0.3651], ["O", "2a", 0.4279, 0, 0.8517], ["O", "2a", 0.5129, 0, 0.6302], ["O", "2a", 0.5852, 0, 0.104], ["O", "2a", 0.6712, 0, 0.8814], ["O", "2a", 0.7389, 0, 0.3607], ["O", "2a", 0.8126, 0, 0.1024], ["O", "2a", 0.8989, 0, 0.575], ["O", "2a", 0.9587, 0, 0.27]], "relaxed_in": "r²SCAN", "starting_structure": "a calculated one from the Materials Project"}, "values": {"host_band_gap_eV": 2.85, "stable_charges": [1, 0], "further_charges_may_be_stable": true, "transition_levels": [{"charges": "+1/0", "above_valence_band_eV": 1.96, "below_conduction_band_eV": 0.89}]}, "ground_state": {"method": "r²SCAN", "program": "our DFT code", "energy_above_hull_meV_per_atom": 0, "magnetic_order": "none"}, "notes_on_the_results": {"notes": ["Charges from +1 to −1 were calculated, in a supercell of 80 atoms whose images lie 10.5 Å apart. There, at one mean-value k-point, away from Γ, VASP relaxed twelve defect structures with PBEsol, and then, with r²SCAN, the best at each charge that the defect held. A relaxation stops, often at its first step in the second functional, once it is predicted to gain under 4 meV more in the first or 8 meV in the second, and that gain is counted. One that runs out of steps may have up to 50 meV left. The size correction (after Kumagai and Oba) uses a static permittivity of 11 to 22 by axis. Of three sites it is on the one that is lowest at a charge of +1, by 0.02 and 0.09 eV in PBEsol. Its other charges were started only there, and on another site its levels may differ. Of the four sites that V has, only three were calculated.", "VASP then ran HSE06 on three of the defect's structures and on the perfect cell, with the atoms held. Those are the states that were stable in r²SCAN or might become so, with any other spin that lay lowest in PBEsol but that neither of the two could hold, and the hybrid hasn't tested any other charge. The valence-band top is the perfect cell's highest level, moved by r²SCAN's step from its k-point to the true top, and the gap of 2.9 eV is HSE06's by our DFT code.", "As the Fermi level rises through the gap, the defect's charge goes from +1 to 0. (+1/0) lies 1.96 eV above the valence-band top and 0.89 eV below the conduction-band bottom. No negative state was found to be stable in the gap.", "Counting from the valence-band top, the study from r²SCAN's energies, in the same gap, has (+1/0) at 2.20 eV.", "At a charge of +1, it has 4 O at 1.75 to 1.88 Å, where V had 4 O at 1.68 to 1.86 Å. At a charge of 0, with one unpaired electron and 73% of the atoms' spin on one V, it has 5 O at 1.75 to 2.00 Å, where V had 4 O at 1.68 to 1.86 Å.", "At a charge of 0, HSE06 leaves a force of 2.2 eV/Å, net of any in the perfect cell, on an atom, so that state might gain up to some tenths of an eV by relaxing.", "Where Mo has a partly filled d or f shell, its levels are less sure, since its structures and spins come from semilocal functionals, and a hybrid too can misplace such a shell. At a charge of −1 the extra electrons spread widely from each of the search's usual starting structures that settled in PBEsol, whose conduction band lies too low. A DX centre isn't ruled out."]}, "run_times": {"this_property": ["Our DFT code, r²SCAN single point (20 atoms, 60 k-points): 25 s on 4 vCPUs (AMD EPYC).", "Our DFT code, HSE06 single point with band energies (20 atoms, 60 k-points, bands at 4 k-points): 3.6 min on 16 vCPUs (AMD EPYC).", "Our DFT code, r²SCAN single point with band energies (20 atoms, 96 k-points, bands at 4 k-points): 27 s on 4 vCPUs (AMD EPYC).", "Our DFT code, r²SCAN DFPT Γ-point phonons, permittivity and Born charges with their ground state (20 atoms, 80 k-points, further k-points of its own for the field's response): 7 s on one H100 GPU.", "pydefect, finite-size charge corrections, 21 runs: 2 to 3 s each on 4 vCPUs, summing to 55 s.", "Its runs, timed or not, include those on the perfect crystal, and the semilocal search for the defect's structures."]}}